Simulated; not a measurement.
{"formula": "Sc4IrZn2Al", "space_group": "R-3m", "property": "relaxed structure and formation energy", "method": {"name": "r²SCAN", "program": "dft", "known_error": "On alloys and other crystals with few anions or none in our tests, it missed measured formation enthalpies by 0.05 eV per atom and volumes by 1.5% on average. Its competing phases and elements may have used any of our builds. Put on one zero, their energies agreed within 0.13 meV per atom in nine of ten, but about one magnetic run in fifty ended in another state."}, "notes": ["A learned potential took the relaxation's first steps, and DFT finished it. No distortion of lower symmetry was looked for, except any that an order of spins or orbitals brings, so the crystal may be unstable against one.", "The values with spin–orbit coupling rest on a further run, with no atom moved. All the others leave it out.", "The hull is built from a list of measured and predicted phases of these elements, in the same method. Most of those were relaxed by a learned potential and then loosely by DFT, which in a few left the potential's cell as it was.", "In our tests the cohesive energies of 22 transition metals missed by 0.4 eV per atom on average, and a compound carries its elements' errors in proportion.", "The states at the Fermi level are averaged over about 0.1 eV.", "A label such as Sc1 counts that element's sites, in the structure's order.", "The formation energy is relative to hcp Sc (ferromagnetic in r²SCAN, unlike the real metal; the moments lower that metal by about 40 meV per Sc atom), fcc Ir, hcp Zn and fcc Al.", "Our list of phases has no other structure of this formula, so none was compared."], "structure": {"cell": {"a": 4.686, "c": 22.864}, "sites": [["Sc", "6c", 0, 0, 0.1191], ["Sc", "6c", 0, 0, 0.3704], ["Ir", "3a", 0, 0, 0], ["Zn", "6c", 0, 0, 0.2446], ["Al", "3b", 0, 0, 0.5]], "relaxed_in": "r²SCAN", "before_relaxation": {"source": "a calculated one from the Alexandria database", "space_group": "R-3m", "cell": {"a": 4.704, "c": 23}, "sites": [["Sc", "6c", 0, 0, 0.1194], ["Sc", "6c", 0, 0, 0.3708], ["Ir", "3a", 0, 0, 0], ["Zn", "6c", 0, 0, 0.2447], ["Al", "3b", 0, 0, 0.5]]}}, "values": {"formation_energy_eV_per_atom": -0.639, "energy_above_hull_meV_per_atom": 6, "cohesive_energy_eV_per_atom": 4.36, "band_gap_eV": 0.0, "states_at_fermi_level_per_eV_per_atom": 0.53, "unenhanced_sommerfeld_coefficient_mJ_per_K2_per_mol_of_atoms": 1.26, "density_g_per_cm3": 6.07, "volume_Å3_per_atom": 18.11, "magnetic_order": "none", "formation_energy_with_spin_orbit_eV_per_atom": -0.638, "band_gap_with_spin_orbit_eV": 0.0, "states_at_fermi_level_with_spin_orbit_per_eV_per_atom": 0.51, "dimensions_of_bonding": 3, "is_polar": false, "nearest_neighbours_Å": {"Sc–Ir": 2.72, "Sc–Zn": 2.79, "Sc–Al": 2.92}, "neighbours": {"Sc1": "1 Ir at 2.72 Å, 4 Zn (3 at 2.79 and 1 at 2.87 Å), 3 Al at 2.92 Å and 6 Sc (3 at 3.29 and 3 at 3.47 Å)", "Sc2": "3 Ir at 2.83 Å, 4 Zn (1 at 2.88 and 3 at 2.95 Å), 1 Al at 2.96 Å and 6 Sc (3 at 3.19 and 3 at 3.29 Å)", "Ir": "8 Sc (2 at 2.72 and 6 at 2.83 Å) [cube]", "Zn": "8 Sc at 2.79 to 2.95 Å and 3 Al at 3.24 Å", "Al": "8 Sc (6 at 2.92 and 2 at 2.96 Å) and 6 Zn at 3.24 Å"}, "shortest_distances_of_other_pairs_Å": {"Ir–Zn": 3.38}, "lowest_mixture_of_other_formulas": [{"formula": "Sc4Zn3Al", "space_group": "R-3m", "share_of_atoms": 0.335, "formation_energy_eV_per_atom": -0.428, "structure_is_from": "Alexandria"}, {"formula": "Sc6IrZn5", "space_group": "Cmmm", "share_of_atoms": 0.299, "formation_energy_eV_per_atom": -0.55, "structure_is_from": "Alexandria"}, {"formula": "Sc6Ir5Al7", "space_group": "P6_3/mcm", "share_of_atoms": 0.214, "formation_energy_eV_per_atom": -1.045, "structure_is_from": "OQMD"}, {"formula": "Sc11Ir4", "space_group": "Fm-3m", "share_of_atoms": 0.153, "formation_energy_eV_per_atom": -0.746, "structure_is_from": "the Materials Project"}], "energy_above_that_mixture_meV_per_atom": 6}, "notes_on_the_results": {"notes": ["No lower state came from starting with parallel spins."]}, "run_times": {"relaxation_and_ground_state": ["The learned potential PET-MAD, first guess at the structure, which DFT may not use (8 atoms): 14 s on 4 vCPUs (AMD EPYC).", "r²SCAN single point, 5 runs (8 atoms): from 9 s (256 k-points, light settings) to 15 s (784 k-points) on 4 vCPUs (AMD EPYC), summing to 63 s.", "r²SCAN relaxation (8 atoms, 256 k-points, 5 steps): 21 s on 4 vCPUs (AMD EPYC).", "r²SCAN single point with band energies (8 atoms, 338 k-points, bands at 154 k-points): 21 s on 4 vCPUs (AMD EPYC).", "r²SCAN single point with density of states (8 atoms, 108 k-points, 864-point k-mesh for the density of states): 13 s on 4 vCPUs (AMD EPYC).", "r²SCAN+SOC single point with density of states (8 atoms, 108 k-points, 864-point k-mesh for the density of states): 13 s on 16 vCPUs (AMD EPYC).", "Together these used 12 vCPU-minutes."]}}